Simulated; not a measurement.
{"formula": "Al0.733Co0.267P", "space_group": "F-43m", "property": "random alloy", "of": {"alloy": "Al1-xCoxP", "x": 0.267}, "method": {"name": "r²SCAN on a special quasirandom cell of 60 atoms, at 0 K and without the entropy of mixing", "program": "The DFT code (the second only in the runs whose times name it), and icet 4.0 for the arrangement", "known_error": "We have no test on such alloys, and in our tests on six alloys of two metals, the mixing energy missed the measured or fitted one by 17 meV per atom on average, and by 48 in Cu–Au."}, "notes": ["In our tests on metals, r²SCAN made strong magnets' moments 14% too large on average, and gave moments to many that have no magnetic order, which can also shift a mixing energy.", "Without a U, r²SCAN's gap in a compound with moments on an open d shell can be several times too narrow, or missing.", "The distances are means over each shared site's 4 nearest atoms.", "Our list of phases has no other structure of this formula, so none was compared.", "r²SCAN puts the magnetic metals Cr, Fe and Co too low in energy beside many of their compounds, so one that has been made can seem unstable, most of all where that element is among its competing phases. In our tests, the formation energies of CoSb, Co₂P, Zr₂Co, HfCo₂, FeGe, FeSi and Cr₃Si lay about 0.1 to 0.2 eV per atom above measured ones, but those of Pt's alloys with Cr or Fe (CrPt₃, FePt, FePt₃ and Fe₃Pt) lay about as far below."], "values": {"mixing_energy_meV_per_atom": 115.7, "interaction_parameter_eV_per_shared_site": 1.184, "formation_energy_eV_per_atom": -0.455, "net_spin_moment_μB_per_atom": 0.13, "mean_sizes_of_spin_moments_in_atomic_spheres_μB": {"Co": 1.12}, "density_g_per_cm3": 2.86, "volume_Å3_per_atom": 19.31, "volume_above_vegards_law_percent": 1.8, "mean_nearest_neighbour_distances_Å": {"Al–P": 2.37, "Co–P": 2.21}}, "structure": {"cell": {"a": 5.366}, "sites": [[{"Al": 0.733, "Co": 0.267}, "4a", 0, 0, 0], ["P", "4c", 0.25, 0.25, 0.25]], "relaxed_in": "r²SCAN", "starting_structure": "one between the relaxed AlP and CoP, both begun in the structure of AlP, which is a measured one from the Crystallography Open Database"}, "ground_state": {"method": "r²SCAN", "program": "dft", "energy_above_hull_meV_per_atom": 227}, "notes_on_the_results": {"notes": ["The cell has no gap in r²SCAN, so HSE06 wasn't run.", "Among measured and predicted phases the hull is of AlP (F-43m) and CoP (Pnma), and lies 111 meV per atom below the end members in this structure, from which the mixing energy is taken.", "The mixing energy takes the end members on the cell's own k-points, and would be 115.9 meV per atom with them on their usual meshes. In our tests on small cells of metals, the k-points left errors of up to 4 meV per atom in the mixing energy.", "Neither end member was found to have moments. The cell was first relaxed without spin, and then again from 3 μB on each Co, all parallel. That ended 13.7 meV per atom lower, and gives the values. No other start was tried, so a lower state may exist. A run without spin in both builds of the DFT code puts its energy on the end members' scale, which shifts it by 0.02 meV per atom.", "Of its spins of over 0.2 μB, 1 of the 7 on Co ended against the net moment, and 1 of the 7 on Co had turned over.", "The structure is the supercell's average, in AlP's symmetry, and the atoms lie up to 0.25 Å from its sites. A learned potential took the relaxation's first steps, and DFT finished it.", "The formation energy is relative to ferromagnetic fcc Co (lower in r²SCAN than its usual form), fcc Al and black P (measured enthalpies start from red P or else from white P, which lies higher)."]}, "run_times": {"this_property": ["The learned potential PET-MAD, first guess at the structure, which DFT may not use (2 atoms): 13 s on 4 vCPUs (AMD EPYC).", "r²SCAN single point, 12 runs: from 1 s (2 atoms, 12×12×12 k-mesh, light settings) to 80 s (4 atoms, 864 k-points, spin-polarised, light settings) on 4 vCPUs, summing to 3.0 min.", "r²SCAN single point (60 atoms, 48 k-points, spin-polarised): 27 min on 32 vCPUs (Intel Xeon).", "r²SCAN single point (60 atoms, 96 k-points): 5.9 min on 16 vCPUs (AMD EPYC).", "r²SCAN relaxation, 8 runs (2 atoms): from 4 s (6×6×6 k-mesh, 4 steps) to 74 s (9×9×9 k-mesh, spin-polarised, 6 steps) on 4 vCPUs, summing to 4.6 min.", "r²SCAN relaxation (60 atoms, 48 k-points, 3 steps): 8.3 min on 16 vCPUs (AMD EPYC).", "r²SCAN relaxation (60 atoms, 48 k-points, spin-polarised, 7 steps): 75 min on 32 vCPUs (Intel Xeon).", "r²SCAN single point with band energies, 5 runs (2 atoms): from 1 s (6×6×6 k-mesh, bands at 27 k-points) to 4 s (11×11×11 k-mesh, bands at 232 k-points) on 4 vCPUs (Intel Xeon), summing to 12 s.", "The learned potential PET-OMat, first guess at the structure, which DFT may not use (2 atoms): 8 s on 4 vCPUs (AMD EPYC).", "The learned potential PET-MAD, relaxations of the shaken end members, with the choice of their supercell (60 atoms): 56 s on 4 vCPUs (AMD EPYC).", "icet and the learned potential PET-MAD, search for a special quasirandom structure, and its relaxation to start DFT from (60 atoms): 42 s on 4 vCPUs (AMD EPYC).", "r²SCAN relaxation, unconverged, 2 runs (60 atoms, 48 k-points, 6 steps): 17 to 21 min each on 16 vCPUs (AMD EPYC).", "r²SCAN single point, with its SCF unconverged (60 atoms, 48 k-points, spin-polarised): 25 min on 16 vCPUs (Intel Xeon).", "r²SCAN single point, 2 runs (60 atoms): 1.8 min (48 k-points) and 13 min (96 k-points, spin-polarised) on 16 vCPUs (Intel Xeon).", "r²SCAN relaxation, with its SCF unconverged (60 atoms, 48 k-points, spin-polarised): 68 min on 16 vCPUs (Intel Xeon).", "Together these used 98 vCPU-hours.", "Its runs, timed or not, include those on its pure end members."]}}